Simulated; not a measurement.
{"fragment": "AlH2Cl", "formula": "AlH2Cl", "face": "Al₃Ta(110)", "about": "Part of a network of reactions for the thermal atomic layer deposition of Al3Ta on itself. The slab was cut from the crystal at rev-vdW-DF2's lattice (a = 3.846, c = 8.550 Å), and is 8.1 Å thick, with its lowest 57% of atoms held and Al outermost. In rev-vdW-DF2 it had the lowest surface energy of 23 endings of 9 low-index faces that aren't polar, each in its smallest cell, at chemical potentials midway between those of the film's equilibria with its two neighbouring solids. In rev-vdW-DF2's tests of this slab with Cl, CO and an adatom, a finer k-mesh than the energies' moved an energy of adsorption by up to 0.01 eV (0.7%), a wider cell (where the site was the same) by 0.01 eV (0.6%), and more held layers by 0.04 eV (2.3%), where the percentages are of those energies' mean size.", "method": "Plane-wave PAW DFT. rev-vdW-DF2 made the structures and vibrations, from starts that learned potentials proposed, and r²SCAN+rVV10, optB88-vdW and RPBE are single points on those structures. optB88-vdW is close kin to rev-vdW-DF2, so their agreement shows little, and RPBE has no dispersion, so it binds large fragments too weakly. A star marks what is adsorbed. Each fragment is alone in its cell on a clean face, where a film that grows is crowded and rough. Energies are electronic, with no zero-point energy unless they say so. The slab is Al66Ta18, with its lowest 48 atoms held, in a cell of 1.40 nm² by 25 Å, with a dipole correction. Its k-mesh is 2×2 shifted for structures and 3×3 for energies, which are extrapolated from a Gaussian smearing of 0.2 eV. Each energy had a search for lower electronic states. rev-vdW-DF2's also tested for a magnet, and the other methods have spin only where it found one. Free molecules and solids were relaxed in rev-vdW-DF2 too, in cells and meshes of their own, and each method has one cutoff for them and the slab. Atoms count as bonded within 1.22 times the sum of their covalent radii plus 0.1 Å, and hollows of different stacking aren't told apart. Wavenumbers are with the slab held still, so by the reduced mass the stretch of a bond to one of its atoms is too low, by up to about half where that atom is much the lighter.", "search": "The learned potential PET-MAD relaxed 40 starts, which were made by docking it at random sites. It then tried 16 changes to the lowest. Another learned potential relaxed 96 more starts. DFT relaxed 4 of the proposed structures.", "known_errors": ["Against 9 binding energies of H, O and small molecules on Ru, Rh and Ir, derived from measurements, the mean absolute error was 0.33 eV (29% of the mean size) in rev-vdW-DF2, 0.49 (43%) in r²SCAN+rVV10, 0.33 (29%) in optB88-vdW and 0.29 (25%) in RPBE. In rev-vdW-DF2, all of them were too strong. RPBE's error is mostly that of NH₃ and two alkanes, which it binds too weakly or not at all. In rev-vdW-DF2, 7 differences between them of over 0.2 eV (0.61 on average) were 25% off, and 100% had the right sign. So rev-vdW-DF2 missed our pass mark (0.2 eV and 25%, with differences under 50% off and 85% right in sign). Trends between faces are barely tested. No measured case had a halogen, a precursor or a large ligand, or was on Mo or a compound.", "In all 26 whole reactions that were checked against tabulated enthalpies (of metal halides, carbonyls and RuO₄), all four methods put the way from the gaseous precursor to the film too far uphill, by a mean 1.6 to 1.9 eV a molecule (47% to 57% of the mean size). Their spread doesn't show this error, and how it's shared among the steps is unknown.", "A random 75 early fragments were searched again, about three times as hard and from another seed. In rev-vdW-DF2 that found a state over 0.1 eV lower (3% of a mean formation energy) in 6 of them, by at most 0.8 eV. The larger ones among them had had about 50 to 65 starts on PET-MAD, where later ones have 112."], "first_starts_that_became_something_else_on_PET-MAD": {"AlHCl* + H*": 4, "AlH2* + Cl*": 1}, "adsorption_energy_eV": {"reaction": "AlH2Cl(g) → AlH2Cl*", "rev-vdW-DF2": -2.11, "r²SCAN+rVV10": -2.39, "optB88-vdW": -2.06, "RPBE": -1.64, "range": "0.75 eV, 37% of their mean size (0.33 eV without RPBE)", "signs": "agree"}, "formation_energy_eV": {"reaction": "Al(solid) + HCl(g) + 0.5 H2(g) → AlH2Cl*", "rev-vdW-DF2": -2.29, "r²SCAN+rVV10": -2.49, "optB88-vdW": -2.45, "RPBE": -1.84, "range": "0.65 eV, 29% of their mean size (0.20 eV without RPBE)", "signs": "agree"}, "desorption": {"about": "Whole, by detailed balance with an ideal gas, assuming that every collision sticks with no barrier, on 15 sites a nm². It may react sooner. The adsorbate's atoms vibrate harmonically on a rigid slab, with imaginary modes and those under 50 cm⁻¹ raised to that, which understates the entropy of what is loosely bound.", "°C": [200, 300, 400], "rev-vdW-DF2_zero_point_change_on_adsorbing_eV": 0.07, "free_energy_of_adsorption_at_10_Pa_eV": {"rev-vdW-DF2": [-0.8, -0.54, -0.28], "r²SCAN+rVV10": [-1.08, -0.82, -0.56], "optB88-vdW": [-0.75, -0.49, -0.23], "RPBE": [-0.33, -0.07, 0.19]}, "log10_rate_constant_per_s": {"rev-vdW-DF2": [-4.5, -0.8, 1.8], "r²SCAN+rVV10": [-7.5, -3.2, -0.3], "optB88-vdW": [-4.0, -0.4, 2.2], "RPBE": [0.5, 3.4, 5.4], "range": [8.0, 6.6, 5.7], "range_without_RPBE": [3.5, 2.8, 2.5]}}, "in_rev-vdW-DF2": {"bonded": "Al to 2 Al and 1 Ta; H to 1 Al (×2)", "bonds_to_the_slab_Å": {"Al1–Al(s)": [2.62, 2.62], "Al1–Ta(s)": [2.73], "H3–Al(s)": [1.76], "H4–Al(s)": [1.76]}, "own_bonds_Å": {"Al1–Cl2": 2.15, "Al1–H3": 1.78, "Al1–H4": 1.78}, "bader_charge_e": -0.94, "bader_charges_e": {"Al1": 1.55, "Cl2": -0.82, "H3": -0.84, "H4": -0.84}, "work_function_eV": {"clean": 4.01, "with_it": 4.46}, "d_band_centre_of_the_bonded_atoms_when_clean_eV": 0.47, "largest_move_of_a_slab_atom_Å": 0.13, "wavenumbers_cm-1": "39 58 175 206 209 502 504 665 1132 1213 1261 1309", "poses_and_their_eV_above_it_on_the_structures_mesh": [["Al to 2 Al and 1 Ta; H to 1 Al (×2)", 0.0], ["Al to 3 Al and 1 Ta; Cl to 1 Al; H to 1 Al", 0.06], ["Al to 4 Al and 1 Ta; H to 1 Al (×2)", 0.07]], "structure_Å": "Al1 0.00 0.00 1.43; Cl2 -0.01 -1.27 3.16; H3 1.21 1.26 1.76; H4 -1.21 1.26 1.76; Ta(s) 0.00 -0.45 -1.25; Al(s) -1.44 1.73 0.08; Al(s) 1.44 1.73 0.08"}, "run_times": ["a search for a fragment's poses with the learned potential PET-MAD (88 atoms): 256 s on 16 vCPUs (Intel Xeon).", "relaxations with a learned potential, and not DFT (88 atoms): 17 s on one shared H100.", "rev-vdW-DF2 relaxation of a slab, 5 runs (84 to 88 atoms): 35 to 108 s each on 16 vCPUs (AMD EPYC).", "rev-vdW-DF2 single point on a slab, with a search for lower electronic states, 4 runs (84 to 88 atoms): 18 to 264 s each on 16 vCPUs (AMD EPYC).", "r²SCAN+rVV10 single point on a slab, with a search for lower electronic states, 2 runs (84 to 88 atoms): 126 to 143 s each on 16 vCPUs (AMD EPYC).", "optB88-vdW single point on a slab, with a search for lower electronic states, 2 runs (84 to 88 atoms): 29 to 51 s each on 16 vCPUs (AMD EPYC).", "RPBE single point on a slab, with a search for lower electronic states, 2 runs (84 to 88 atoms): 28 to 57 s each on 16 vCPUs (AMD EPYC, Intel Xeon).", "rev-vdW-DF2 force constants of an adsorbate by finite differences in the DFT code (88 atoms): 706 s on 16 vCPUs (Intel Xeon)."]}